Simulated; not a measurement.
{"formula": "Fe3C", "space_group": "Pnma", "property": "magnetic moments under pressure", "method": {"name": "r²SCAN, from cells of slightly less and more volume with the shape and atoms relaxed, at 0 K", "program": "dft", "known_error": "In our tests of r²SCAN on three strongly magnetic metals, the net moment's fall with pressure was within 12% of the measured one in two of them, but three times too small in YFe₂, and in 29 crystals whose d ln m/d ln V was 1 or more, another meta-GGA found no magnetic order in half, and typically differed by a factor of two in the rest."}, "notes": ["The remaining notes are on the crystal's structure and ground state.", "A real form can lie above another if it is made at high pressure or temperature. DFT can also misrank two forms, as r²SCAN puts rutile above anatase, and hcp Co above bcc.", "r²SCAN puts the magnetic metals Cr, Fe and Co too low in energy beside many of their compounds, so one that has been made can seem unstable, most of all where that element is among its competing phases.", "r²SCAN can give a metal moments that are too large, or that the real one lacks, and can choose the wrong order."], "caution": "Some of these results are doubtful; see the notes after them.", "values": {"log_moment_slope_with_log_volume": null, "hydrostatic_bulk_modulus_GPa": null}, "structure": {"cell": {"a": 5.172, "b": 6.53, "c": 4.559}, "sites": [["Fe", "4c", 0.0394, 0.25, 0.1654], ["Fe", "8d", 0.1748, 0.0618, 0.6631], ["C", "4c", 0.3738, 0.25, 0.9386]], "relaxed_in": "r²SCAN", "starting_structure": "a measured one from the Crystallography Open Database"}, "measured": ["The measured bulk modulus is 174 ± 8 GPa, in a fit that may span a magnetic transition, at room temperature, by x-ray diffraction under pressure (quoted by Umemoto and Ohtsuka, ISIJ International, 2022).", "A bulk modulus that is fitted to volumes under pressure depends on how fast the fit lets it rise with pressure, and can be off by several per cent. At room temperature it also tends to lie below its value at 0 K."], "ground_state": {"method": "r²SCAN", "program": "dft", "energy_above_hull_meV_per_atom": 157, "magnetic_order": "ferromagnetic"}, "notes_on_the_results": {"notes": ["Under pressure the cell's shape doesn't follow smoothly, so the numbers that follow may be far off, and don't count as results. With 2% less and more volume (steps of 0.02 in ln V), and the shape and atoms relaxed, in the same magnetic order, the pressure changes by +4.12 and −3.03 GPa, which is a bulk modulus of 179 GPa. Each 1% of volume changes a by 0.27%, b by 0.11% and c by 0.62%. The integral of the spin density's size, which is 1.97 μB per atom, changes by −1.78% when squeezed and by +2.20% when stretched, so d ln m/d ln V is 1.00. The net moment changes by −0.122 and +0.172 μB per formula unit.", "In this method a strain lowers the structure's energy, so it is mechanically unstable, and these results are for it with its symmetry kept.", "The remaining notes are on the crystal's structure and ground state.", "Another structure of this formula, one from the Materials Project in space group P6_322, lies 8 meV per atom below the crystal."]}, "run_times": {"this_property": ["r²SCAN relaxation in a fixed cell, 8 runs (16 atoms, 560 k-points, spin-polarised): from 32 s (1 step) to 90 s (4 steps) on 16 vCPUs, summing to 7.3 min."]}}